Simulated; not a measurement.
{"formula": "La3Ga2Al9", "space_group": "Immm", "property": "electric field gradients and quadrupole couplings", "method": {"name": "r²SCAN", "program": "dft", "known_error": "In our tests on 74 crystals, 83 quadrupole couplings of various elements lay typically 10% from the measured ones, and within 25% four times in five, though small ones can be far off."}, "notes": ["The gradients are for atoms at rest. Vzz is the tensor's principal value of largest size. A coupling is the size of eQVzz/h, for the isotope's tabulated quadrupole moment Q (Stone, IAEA, INDC(NDS)-0833, 2021). A site's number counts its element's sites in the structure's order."], "caution": "Some of these results are doubtful; see the notes after them.", "values": {"sites": {"La1": {"Vzz_1e21_V_per_m2": -4.15, "asymmetry": 0.23, "isotope": "139La", "quadrupole_coupling_size_MHz": 20.7, "highest_NQR_line_MHz": 4.41}, "La2": {"Vzz_1e21_V_per_m2": 2.43, "asymmetry": 0.05, "isotope": "139La", "quadrupole_coupling_size_MHz": 12.1, "highest_NQR_line_MHz": 2.6}, "Ga": {"Vzz_1e21_V_per_m2": 4.03, "asymmetry": 0.59, "isotope": "69Ga", "quadrupole_coupling_size_MHz": 16.7, "highest_NQR_line_MHz": 8.82}, "Al1": {"Vzz_1e21_V_per_m2": -2.42, "asymmetry": 0.38, "Vzz_axis": "along c", "isotope": "27Al", "quadrupole_coupling_size_MHz": 8.58, "highest_NQR_line_MHz": 2.51}, "Al2": {"Vzz_1e21_V_per_m2": -1.99, "asymmetry": 0.69, "Vzz_axis": "at 60° to its shortest bond (to Al)", "isotope": "27Al", "quadrupole_coupling_size_MHz": 7.06, "highest_NQR_line_MHz": 1.97}, "Al3": {"Vzz_1e21_V_per_m2": -0.62, "asymmetry": 0.63, "Vzz_axis": "along a", "isotope": "27Al", "quadrupole_coupling_size_MHz": 2.21, "highest_NQR_line_MHz": 0.622}}}, "structure": {"cell": {"a": 4.481, "b": 10.078, "c": 13.006}, "sites": [["La", "2a", 0, 0, 0], ["La", "4i", 0, 0, 0.3176], ["Ga", "4h", 0, 0.2162, 0.5], ["Al", "2d", 0.5, 0, 0.5], ["Al", "8l", 0, 0.2722, 0.1396], ["Al", "8l", 0, 0.3677, 0.3364]], "relaxed_in": "r²SCAN", "starting_structure": "a calculated one from the Alexandria database"}, "ground_state": {"method": "r²SCAN", "program": "dft", "energy_above_hull_meV_per_atom": 48, "magnetic_order": "none"}, "notes_on_the_results": {"notes": ["By Löwdin's projections, Al1's p orbital along the axis of Vzz holds 0.72 electrons, and the two across it 0.58 each on average; Al2's p orbital along the axis of Vzz holds 0.78 electrons, and the two across it 0.65 each on average; Al3's p orbital along the axis of Vzz holds 0.76 electrons, and the two across it 0.72 each on average. These counts move charge from anions to cations, so they compare only between sites with like neighbours, and to about 0.03 electron. In our tests an imbalance of under 0.2 electron followed the gradient poorly.", "At La1, La2 and Ga, a coarser mesh of k-points may change the gradient by up to a quarter, or by 0.04 × 10²¹ V/m² where it is small."]}, "run_times": {"this_property": ["r²SCAN single point with electric field gradients, 2 runs (14 atoms): 8 s (288 k-points) and 13 s (675 k-points) on 16 vCPUs (AMD EPYC).", "r²SCAN single point (14 atoms, 288 k-points): 12 s on 16 vCPUs (AMD EPYC).", "Together these used 8.8 vCPU-minutes."]}}